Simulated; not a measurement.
{"fragment": "PF", "formula": "PF", "face": "tetragonal MoSi₂(110)", "about": "Part of a network of reactions for the thermal atomic layer deposition of MoSi2 on itself. The slab was cut from the crystal at rev-vdW-DF2's lattice (a = 3.215, c = 7.867 Å), and is 6.8 Å thick, with its lowest 50% of atoms held and Mo and Si outermost. In rev-vdW-DF2 its surface energy is 8% above that of the lowest face that was tried, (112), at chemical potentials midway between those of the film's equilibria with its two neighbouring solids. In rev-vdW-DF2's tests of this slab with Cl, CO and an adatom, a finer k-mesh than the energies' moved an energy of adsorption by up to 0.005 eV (0.2%), a wider cell (where the site was the same) by 0.007 eV (0.3%), and more held layers by 0.04 eV (2.1%), where the percentages are of those energies' mean size. The film is taken to be this form of the crystal, though it may grow in another, or be amorphous.", "method": "Plane-wave PAW DFT. rev-vdW-DF2 made the structures and vibrations, from starts that learned potentials proposed, and r²SCAN+rVV10, optB88-vdW and RPBE are single points on those structures. optB88-vdW is close kin to rev-vdW-DF2, so their agreement shows little, and RPBE has no dispersion, so it binds large fragments too weakly. A star marks what is adsorbed. Each fragment is alone in its cell on a clean face, where a film that grows is crowded and rough. Energies are electronic, with no zero-point energy unless they say so. The slab is Mo28Si56, with its lowest 42 atoms held, in a cell of 1.25 nm² by 22.5 Å, with a dipole correction. Its k-mesh is 2×2 shifted for structures and 3×3 for energies, which are extrapolated from a Gaussian smearing of 0.2 eV. Each energy had a search for lower electronic states. rev-vdW-DF2's also tested for a magnet, and the other methods have spin only where it found one. Free molecules and solids were relaxed in rev-vdW-DF2 too, in cells and meshes of their own, and each method has one cutoff for them and the slab. Atoms count as bonded within 1.22 times the sum of their covalent radii plus 0.1 Å, and hollows of different stacking aren't told apart. Wavenumbers are with the slab held still, so by the reduced mass the stretch of a bond to one of its atoms is too low, by up to about half where that atom is much the lighter.", "search": "The learned potential PET-MAD relaxed 40 starts, which were made by docking it at random sites. It then tried 16 changes to the lowest. Another learned potential relaxed 48 more starts. DFT relaxed 3 of the proposed structures.", "known_errors": ["Against 9 binding energies of H, O and small molecules on Ru, Rh and Ir, derived from measurements, the mean absolute error was 0.33 eV (29% of the mean size) in rev-vdW-DF2, 0.49 (43%) in r²SCAN+rVV10, 0.33 (29%) in optB88-vdW and 0.29 (25%) in RPBE. In rev-vdW-DF2, all of them were too strong. RPBE's error is mostly that of NH₃ and two alkanes, which it binds too weakly or not at all. In rev-vdW-DF2, 7 differences between them of over 0.2 eV (0.61 on average) were 25% off, and 100% had the right sign. So rev-vdW-DF2 missed our pass mark (0.2 eV and 25%, with differences under 50% off and 85% right in sign). Trends between faces are barely tested. No measured case had a halogen, a precursor or a large ligand, or was on Mo or a compound.", "A random 75 early fragments were searched again, about three times as hard and from another seed. In rev-vdW-DF2 that found a state over 0.1 eV lower (3% of a mean formation energy) in 6 of them, by at most 0.8 eV. The larger ones among them had had about 50 to 65 starts on PET-MAD, where later ones have 112."], "first_starts_that_became_something_else_on_PET-MAD": {"F* + P*": 16}, "formation_energy_eV": {"reaction": "HF(g) + PH3(g) → PF* + 2 H2(g)", "rev-vdW-DF2": -1.44, "r²SCAN+rVV10": -1.5, "optB88-vdW": -1.41, "RPBE": -0.89, "range": "0.61 eV, 47% of their mean size (0.09 eV without RPBE)", "signs": "agree"}, "in_rev-vdW-DF2": {"bonded": "P to 2 Mo and 2 Si", "bonds_to_the_slab_Å": {"P2–Si(s)": [2.22, 2.22], "P2–Mo(s)": [2.73, 2.73]}, "own_bonds_Å": {"F1–P2": 1.63}, "bader_charge_e": -1.09, "bader_charges_e": {"F1": -0.79, "P2": -0.3}, "work_function_eV": {"clean": 4.45, "with_it": 4.75}, "d_band_centre_of_the_bonded_atoms_when_clean_eV": -0.11, "largest_move_of_a_slab_atom_Å": 0.27, "wavenumbers_cm-1": "57 75 128 243 345 728", "poses_and_their_eV_above_it_on_the_structures_mesh": [["P to 2 Mo and 2 Si", 0.0], ["P to 2 Mo and 2 Si", 0.03]], "structure_Å": "F1 0.00 0.00 3.16; P2 0.00 0.00 1.53; Si(s) 1.50 -0.29 -0.09; Si(s) -1.50 0.29 -0.09; Mo(s) -0.42 -2.19 -0.04; Mo(s) 0.42 2.19 -0.04"}, "run_times": ["a search for a fragment's poses with the learned potential PET-MAD (86 atoms): 179 s on 16 vCPUs (Intel Xeon).", "relaxations with a learned potential, and not DFT (86 atoms): 3 s on one shared H100.", "rev-vdW-DF2 relaxation of a slab, 4 runs (84 to 86 atoms): 23 to 172 s each on 16 vCPUs (AMD EPYC, Intel Xeon).", "rev-vdW-DF2 single point on a slab, with a search for lower electronic states, 3 runs (84 to 86 atoms): 35 to 324 s each on 16 vCPUs (AMD EPYC, Intel Xeon).", "r²SCAN+rVV10 single point on a slab, with a search for lower electronic states, 2 runs (84 to 86 atoms): 129 to 251 s each on 16 vCPUs (Intel Xeon).", "optB88-vdW single point on a slab, with a search for lower electronic states, 2 runs (84 to 86 atoms): 50 to 63 s each on 16 vCPUs (AMD EPYC, Intel Xeon).", "RPBE single point on a slab, with a search for lower electronic states, 2 runs (84 to 86 atoms): 35 to 101 s each on 16 vCPUs (AMD EPYC, Intel Xeon).", "rev-vdW-DF2 force constants of an adsorbate by finite differences in the DFT code (86 atoms): 208 s on 16 vCPUs (AMD EPYC)."]}